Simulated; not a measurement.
{"formula": "CsK2Br3", "space_group": "P-3m1", "property": "relaxed structure and formation energy", "method": {"name": "r²SCAN+rVV10", "program": "dft"}, "notes": ["A learned potential took the relaxation's first steps, and DFT finished it. No distortion of lower symmetry was looked for, except any that an order of spins or orbitals brings, so the crystal may be unstable against one.", "The hull is built from a list of measured and predicted phases of these elements, in the same method. Most of those were relaxed by a learned potential and then loosely by DFT, which in a few left the potential's cell as it was.", "A label such as Br1 counts that element's sites, in the structure's order.", "The formation energy is relative to bcc Cs, bcc K and solid Br₂.", "The gap of a halide in r²SCAN+rVV10 is typically 25 to 35% too narrow, by our tests."], "caution": "Some of these results are doubtful; see the notes after them.", "structure": {"cell": {"a": 4.749, "c": 11.861}, "sites": [["Cs", "1a", 0, 0, 0], ["K", "2d", "1/3", "2/3", 0.3459], ["Br", "1b", 0, 0, 0.5], ["Br", "2d", "1/3", "2/3", 0.8078]], "relaxed_in": "r²SCAN+rVV10", "before_relaxation": {"source": "a calculated one from the Open Quantum Materials Database", "space_group": "P-3m1", "cell": {"a": 4.882, "c": 12.024}, "sites": [["Cs", "1a", 0, 0, 0], ["K", "2d", "1/3", "2/3", 0.3435], ["Br", "1b", 0, 0, 0.5], ["Br", "2d", "1/3", "2/3", 0.8118]]}}, "values": {"formation_energy_eV_per_atom": -1.984, "energy_above_hull_meV_per_atom": 22, "cohesive_energy_eV_per_atom": 3.16, "band_gap_eV": 4.89, "gap_is_direct": true, "least_direct_gap_eV": 4.89, "density_g_per_cm3": 3.23, "volume_Å3_per_atom": 38.62, "magnetic_order": "none", "dimensions_of_bonding": 3, "is_polar": false, "nearest_neighbours_Å": {"K–Br": 3.29, "Cs–Br": 3.57}, "neighbours": {"Cs": "6 Br at 3.57 Å [CsBr₆ octahedron, angles 83 to 97°]", "K": "6 Br (3 at 3.29 and 3 at 3.30 Å) [KBr₆ octahedron]", "Br1": "6 K at 3.30 Å", "Br2": "3 K at 3.29 Å and 3 Cs at 3.57 Å"}, "lowest_mixture_of_other_formulas": [{"formula": "KBr", "space_group": "Fm-3m", "share_of_atoms": 0.667, "formation_energy_eV_per_atom": -1.979, "structure_is_from": "the Materials Project"}, {"formula": "CsBr", "space_group": "Pm-3m", "share_of_atoms": 0.333, "formation_energy_eV_per_atom": -2.06, "structure_is_from": "the Materials Project"}], "energy_above_that_mixture_meV_per_atom": 22}, "notes_on_the_results": {"notes": ["Learned potentials relaxed some other structures of this formula and put them higher, and DFT didn't calculate them, so one may still be lower. The nearest is in space group Immm, and is estimated to lie about 45 meV per atom higher.", "The relaxed crystal is itself among the listed phases, one from OQMD.", "No moments survive from a start with parallel spins.", "The band gap is direct, at Γ."], "on_the_method": {"known_error": "On compounds with a large volume per atom in our tests, it missed measured formation enthalpies by 0.06 eV per atom and volumes by 1.7% on average. Its competing phases and elements may have used any of our builds. Put on one zero, their energies agreed within 0.13 meV per atom in nine of ten, but about one magnetic run in fifty ended in another state."}}, "run_times": {"relaxation_and_ground_state": ["The learned potential PET-MAD, first guess at the structure, which DFT may not use (6 atoms): 17 s on 4 vCPUs (AMD EPYC).", "r²SCAN+rVV10 single point (6 atoms, 50 k-points, spin-polarised): 7 s on 4 vCPUs (Intel Xeon).", "r²SCAN+rVV10 relaxation (6 atoms, 50 k-points, 5 steps): 11 s on 4 vCPUs (Intel Xeon).", "r²SCAN+rVV10 relaxation (6 atoms, 243 k-points, 2 steps): 7 s on 16 vCPUs (Intel Xeon).", "r²SCAN+rVV10 single point with band energies, 2 runs (6 atoms, 50 k-points): 11 s (bands at 3 k-points) and 12 s (bands at 51 k-points) on 4 vCPUs (Intel Xeon).", "Together these used 5.7 vCPU-minutes."]}}